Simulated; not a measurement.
{"formula": "Mg5In4", "space_group": "I4/mmm", "property": "plasma frequency and Fermi velocity", "method": {"name": "r²SCAN", "program": "The DFT code and BoltzTraP2 26.3.1", "known_error": "In our tests on 28 metals, its plasma frequencies missed the measured ones by 13% in the median and were mostly too high, most of all in the magnets Fe and FeSn, at 1.7 and 2.6 times the measured."}, "notes": ["BoltzTraP2 interpolated the bands from 692 irreducible k-points. The sums over the Fermi surface are at 300 K, without spin–orbit coupling. The plasma frequency is Drude's, unscreened. All electrons are taken to have one mean free path λ, which isn't calculated. Correlations that make electrons heavier are left out."], "values": {"plasma_frequency_eV": 7.52, "rms_fermi_velocity_1e5_m_per_s": 11.3, "resistivity_times_mean_free_path_1e-16_ohm_m2": 10.5, "lowest_plasma_frequency_eV": 7.32, "highest_plasma_frequency_eV": 7.91, "resistivity_times_mean_free_path_along_best_axis_1e-16_ohm_m2": 9.35, "resistivity_times_mean_free_path_along_worst_axis_1e-16_ohm_m2": 11.1}, "structure": {"cell": {"a": 9.544, "c": 4.527}, "sites": [["Mg", "2a", 0, 0, 0], ["Mg", "8h", 0.333, 0.333, 0], ["In", "8i", 0.3238, 0, 0]], "relaxed_in": "r²SCAN", "starting_structure": "a calculated one from the Alexandria database"}, "ground_state": {"method": "r²SCAN", "program": "dft", "energy_above_hull_meV_per_atom": 38, "magnetic_order": "none"}, "notes_on_the_results": {"notes": ["The plasma frequency is 7.32 eV in the ab plane and 7.91 along c, with a root mean square of 7.52. On their own k-mesh, these sums have 0.39 states per eV and atom at the Fermi level.", "The resistivity times λ is 11.1 × 10⁻¹⁶ Ω m² in the ab plane and 9.35 along c, with a harmonic mean of 10.5."]}, "run_times": {"this_property": ["r²SCAN single point with band energies (9 atoms, 192 k-points, bands at 46 k-points): 13 s on 4 vCPUs (AMD EPYC).", "r²SCAN single point with band energies, 6 runs (9 atoms, 192 k-points): from 8 s (bands at 110 k-points) to 17 s (bands at 692 k-points) on 16 vCPUs (AMD EPYC), summing to 68 s.", "BoltzTraP2, band interpolation and Boltzmann transport, 4 runs (9 atoms): from 12 s (6 bands, 46 irreducible k-points) to 17 s (7 bands, 692 irreducible k-points) on 4 vCPUs (Intel Xeon), summing to 57 s.", "Together these used 23 vCPU-minutes."]}}